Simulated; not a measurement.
{"formula": "CH3NH3AsO2·H2O", "space_group": "P2_1", "property": "surface energy and band edges", "of": {"face": "(1 0 1)", "terminations": ["half a plane of H, with 2 H at 0.81 Å, N (out of HN) at 1.01 Å and C at 1.25 Å beneath it as cut", "H (out of HN), with O at 0.83 Å, half a plane of H at 0.96 Å, 2 H at 1.17 Å, O at 1.29 Å, 2 H at 2.00 Å, HN at 2.16 Å and C at 2.44 Å beneath it as cut"]}, "method": {"name": "r²SCAN+rVV10 on a slab, with HSE06 for the band edges that are marked so", "program": "dft", "known_error": "In our tests on ten faces, ionisation energies were on average 0.4 eV off in HSE06 and 0.8 in r²SCAN, and up to 1.1 and 1.7 too low (MgO), and seven faces' affinities 0.3 and 0.4 eV off on average, and up to 0.9 and 1.2; the surface energy is untested."}, "notes": ["The band edges are the crystal's own, and leave out the face's states in the gap, which either side may hold.", "Layers, chains or molecules can stay where the learned potential left them, with forces under the limit, so the outer atoms' moves are unsure.", "The cut isn't flat, but goes round some atoms.", "The slab's two sides differ, so its energy and stress are their means, and any pair of numbers is in the order of the terminations.", "The slab is bare and stoichiometric. A learned potential (PET-OMat) chose its cut and starting positions, from which r²SCAN+rVV10 relaxed it, with its middle held. A reconstruction may have been missed.", "The remaining notes are on the crystal's structure and ground state.", "The gap in r²SCAN+rVV10 is typically 20 to 30% too narrow, by our tests."], "values": {"mean_surface_energy_J_per_m2": 0.24, "ionisation_energy_eV": [4.72, 4.73], "electron_affinity_eV": [0.48, 0.49], "ionisation_energy_hse06_eV": [5.19, 5.19], "electron_affinity_hse06_eV": [0.04, 0.04], "filled_surface_states_above_valence_top_eV": 0.1, "mean_tensile_surface_stress_averaged_over_directions_N_per_m": 0.1, "outer_atoms_move_out_from_slab_middle_A": [{"H": -0.23}, {"H": 0.29}]}, "structure": {"cell": {"a": 5.411, "b": 4.652, "c": 10.226, "beta": 94.47}, "sites": [["C", "2a", 0.0411, 0, 0.1603], ["H", "2a", 0.1102, 1.0002, 0.3623], ["H", "2a", 0.1212, 0.4986, 0.9097], ["H", "2a", 0.149, 0.1939, 0.1462], ["H", "2a", 0.1491, 0.6806, 0.6899], ["H", "2a", 0.1453, 0.3096, 0.6904], ["H", "2a", 0.1549, 0.8116, 0.145], ["H", "2a", 0.4206, 0.0025, 0.85], ["H", "2a", 0.4989, 0.8283, 0.9804], ["As", "2a", 0.4371, 0.4883, 0.395], ["O", "2a", 0.3004, 0.9944, 0.6877], ["O", "2a", 0.4349, 0.1094, 0.4431], ["O", "2a", 0.4859, 0.5156, 0.0635], ["N", "2a", 0.0415, 0.4964, 0.7048]], "relaxed_in": "r²SCAN+rVV10", "starting_structure": "a measured one from the Crystallography Open Database", "slab": {"atoms": 140, "thickness_A": 23.1, "surface_cell": {"a": 4.65, "b": 11.94, "gamma": 90.0}}}, "ground_state": {"method": "r²SCAN+rVV10", "program": "dft", "energy_above_hull_meV_per_atom": 66, "magnetic_order": "none"}, "notes_on_the_results": {"notes": ["The cut breaks only long contacts and hydrogen bonds, 1.8 H–O (1.74 Å) and 3.6 H···O (1.95 Å) per nm², for the two new faces together.", "Another cut of this face gives 0.26 J/m²."]}, "run_times": {"this_property": ["The learned potential PET-OMat, first guess at the structure, which DFT may not use (28 atoms): 9 s on 4 vCPUs (AMD EPYC).", "The learned potential PET-OMat, screening and relaxations of candidate slabs, 3 runs (at most 128 atoms): from 4.0 min (1 face) to 20 min (13 faces) on 16 vCPUs (AMD EPYC), summing to 30 min.", "r²SCAN+rVV10 relaxation in a fixed cell, 10 runs (cell with vacuum): from 28 s (84 atoms, 12 k-points, 5 steps) to 4.8 min (140 atoms, 8 k-points, 7 steps) on 16 vCPUs (Intel Xeon), summing to 13 min.", "r²SCAN+rVV10 single point, 20 runs: from 7 s (28 atoms, 60 k-points) to 60 s (140 atoms, 10 k-points, cell with vacuum) on 16 vCPUs, summing to 7.9 min.", "r²SCAN+rVV10 single point with band energies, 5 runs (cell with vacuum): from 45 s (84 atoms, 20 k-points, bands at 38 k-points) to 2.2 min (140 atoms, 10 k-points, bands at 22 k-points) on 16 vCPUs, summing to 6.4 min.", "r²SCAN+rVV10 single point with band energies, 2 runs (28 atoms, bands at 1 k-point): 19 s (24 k-points) and 22 s (32 k-points) on 4 vCPUs (Intel Xeon).", "HSE06 single point with band energies (28 atoms, 24 k-points, bands at 5 k-points): 16 s on 16 vCPUs (Intel Xeon).", "HSE06 single point, 5 runs (cell with vacuum): from 48 s (56 atoms, 9 k-points) to 2.0 min (84 atoms, 6 k-points) on 16 vCPUs, summing to 6.7 min.", "Together these used 17 vCPU-hours.", "These runs were for 5 cuts of its faces together."]}}